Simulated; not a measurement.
{"formula": "SrZnCo(PO4)2", "space_group": "P-1", "property": "electric field gradients and quadrupole couplings", "method": {"name": "r²SCAN+U (U = 2.3 eV on Co)", "program": "dft", "known_error": "In our tests on 74 crystals, none a known magnet or with a U, 83 quadrupole couplings lay typically 10% from the measured ones, but small ones can be far off, and in four salts with nearly degenerate d orbitals Fe's Mössbauer splittings were mostly 1.6 to 3 times too large."}, "notes": ["The gradients are for atoms at rest. Vzz is the tensor's principal value of largest size. A coupling is the size of eQVzz/h, for the isotope's tabulated quadrupole moment Q (Stone, IAEA, INDC(NDS)-0833, 2021). A site's number counts its element's sites in the structure's order.", "The gradients are those of the magnetic state, whose order, uneven filling of the orbitals or slight distortion can give a site a gradient or an asymmetry that the structure's symmetry forbids. Where it makes a site's atoms differ, the largest is given. An NQR line leaves out the hyperfine field of that order, which would split it.", "The remaining notes are on the crystal's structure and ground state.", "In our tests on oxides, the gap in r²SCAN with a U missed measured ones by 0.5 eV on average, and was about as often too wide as too narrow.", "r²SCAN+U can choose the wrong magnetic order, or give one to a crystal that really has none."], "caution": "Some of these results are doubtful; see the notes after them.", "values": {"sites": {"Sr": {"Vzz_1e21_V_per_m2": -7.58, "asymmetry": 0.65, "isotope": "87Sr", "quadrupole_coupling_size_MHz": 55.9, "highest_NQR_line_MHz": 9.0}, "Zn": {"Vzz_1e21_V_per_m2": -5.98, "asymmetry": 0.39, "isotope": "67Zn", "quadrupole_coupling_size_MHz": 17.6, "highest_NQR_line_MHz": 5.14}, "Co": {"Vzz_1e21_V_per_m2": 8.17, "asymmetry": 0.95, "Vzz_axis": "at 52° to its shortest bond (to O)", "isotope": "59Co", "quadrupole_coupling_size_MHz": 83.0, "highest_NQR_line_MHz": 16.1}, "P1": {"Vzz_1e21_V_per_m2": -3.1, "asymmetry": 0.27}, "P2": {"Vzz_1e21_V_per_m2": 2.24, "asymmetry": 0.94}, "O1": {"Vzz_1e21_V_per_m2": 8.9, "asymmetry": 0.1, "isotope": "17O", "quadrupole_coupling_size_MHz": 5.51, "highest_NQR_line_MHz": 1.65}, "O2": {"Vzz_1e21_V_per_m2": 8.23, "asymmetry": 0.58, "isotope": "17O", "quadrupole_coupling_size_MHz": 5.09, "highest_NQR_line_MHz": 1.44}, "O3": {"Vzz_1e21_V_per_m2": 7.91, "asymmetry": 0.19, "isotope": "17O", "quadrupole_coupling_size_MHz": 4.89, "highest_NQR_line_MHz": 1.46}, "O4": {"Vzz_1e21_V_per_m2": 8.25, "asymmetry": 0.26, "isotope": "17O", "quadrupole_coupling_size_MHz": 5.1, "highest_NQR_line_MHz": 1.51}, "O5": {"Vzz_1e21_V_per_m2": 10.2, "asymmetry": 0.55, "isotope": "17O", "quadrupole_coupling_size_MHz": 6.33, "highest_NQR_line_MHz": 1.8}, "O6": {"Vzz_1e21_V_per_m2": 9.0, "asymmetry": 0.58, "isotope": "17O", "quadrupole_coupling_size_MHz": 5.57, "highest_NQR_line_MHz": 1.58}, "O7": {"Vzz_1e21_V_per_m2": -9.47, "asymmetry": 0.86, "isotope": "17O", "quadrupole_coupling_size_MHz": 5.86, "highest_NQR_line_MHz": 1.59}, "O8": {"Vzz_1e21_V_per_m2": 8.75, "asymmetry": 0.28, "isotope": "17O", "quadrupole_coupling_size_MHz": 5.42, "highest_NQR_line_MHz": 1.6}}}, "structure": {"cell": {"a": 5.443, "b": 6.843, "c": 9.306, "alpha": 110.42, "beta": 101.87, "gamma": 98.04}, "sites": [["Sr", "2i", 0.2428, 0.2981, 0.0498], ["Zn", "2i", 0.0114, 0.1137, 0.3586], ["Co", "2i", 0.3628, 0.6502, 0.4417], ["P", "2i", 0.1594, 0.4776, 0.6994], ["P", "2i", 0.3977, 0.922, 0.2323], ["O", "2i", 0.0067, 0.2449, 0.5837], ["O", "2i", 0.0468, 0.3852, 0.3106], ["O", "2i", 0.1992, 0.9469, 0.1014], ["O", "2i", 0.2608, 0.5034, 0.8701], ["O", "2i", 0.3275, 0.0278, 0.7865], ["O", "2i", 0.336, 0.6978, 0.2334], ["O", "2i", 0.3736, 0.0869, 0.3929], ["O", "2i", 0.3818, 0.5487, 0.6345]], "relaxed_in": "r²SCAN+U (U = 2.3 eV on Co)", "starting_structure": "a calculated one from the Materials Project"}, "ground_state": {"method": "r²SCAN+U", "program": "dft", "energy_above_hull_meV_per_atom": 10, "magnetic_order": "antiferromagnetic"}, "notes_on_the_results": {"notes": ["By Löwdin's projections, Co's d orbitals hold 7.22 electrons, and dxy + dx²−y² − (dxz + dyz)/2 − dz² is +0.32, with z along the axis of Vzz. These counts move charge from anions to cations, so they compare only between sites with like neighbours, and to about 0.03 electron. A positive imbalance makes Vzz more positive, but uneven p orbitals, which aren't counted, often outweigh it.", "Where the asymmetry is near 1, Vzz's sign and axis say little.", "The remaining notes are on the crystal's structure and ground state.", "The electrons with a U may settle in several states, and this is the lowest that a search found in this cell."]}, "run_times": {"this_property": ["r²SCAN+U single point with electric field gradients (52 atoms, 80 k-points, spin-polarised): 96 s on 16 vCPUs (AMD EPYC).", "r²SCAN+U single point (52 atoms, 80 k-points, spin-polarised): 2.2 min on 16 vCPUs (AMD EPYC).", "Together these used 61 vCPU-minutes."]}}